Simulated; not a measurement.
{"formula": "BaDy2PdO5", "space_group": "P4/mbm", "property": "point defect", "of": {"defect": "Pd vacancy"}, "method": {"name": "r²SCAN supercell at one k-point, searched from several starting structures in PBEsol, corrected for its size, and set against HSE06's band edges", "program": "VASP 6.6.1, with our DFT code for the band edges and the permittivity, and pydefect 0.10.1 for the correction", "known_error": "This sort of defect wasn't checked systematically, but donors' levels deeper than 0.1 eV were 0.4 eV from measured ones on average, and anion vacancies' 0.6 eV, and localised holes were up to 0.8 eV too deep; formation energies were 0.5 eV off for Schottky and Frenkel pairs, nearly all in halides, and a like calculation of neutral oxygen vacancies was 0.8 eV off."}, "notes": ["Aligned by the mean electrostatic potential, HSE06's valence-band top lies 0.80 eV below r²SCAN's, and its conduction-band bottom 0.60 eV above r²SCAN's, whose gap is 2.49 eV with the supercell's settings. The 4f electrons of Dy are held in the core, so any band edge, level or trapping that they would bring is left out. Unless it is said below, a deep level stays put while those edges move, so its depth changes by that edge's shift.", "At a charge of 0 or above, the vacancy's holes can bond the anions around it in many ways. So further starting structures brought those anions together, or moved one towards the empty site. The most promising new structures, if any, were also relaxed in r²SCAN, and count where it finds them clearly lower. A still lower one isn't ruled out.", "The remaining notes are on the crystal's structure and ground state.", "Dy is calculated as trivalent, with its 4f electrons held in the core, so their moment and levels are left out. Its PAW file is pslibrary's, regenerated with an added f projector that was set by agreement with VASP.", "The gap in r²SCAN is usually too narrow, but the 4f levels that are left out, above all Pr's and Tb's, can really lie inside a wide gap, and make the real one narrower still."], "caution": "Some of these results are doubtful; see the notes after them.", "values": {"host_band_gap_eV": 3.89, "stable_charges": [2, 0, -1, -2], "further_charges_may_be_stable": true, "transition_levels": [{"charges": "+2/0", "above_valence_band_eV": 0.5, "below_conduction_band_eV": 3.38}, {"charges": "0/-1", "above_valence_band_eV": 0.78, "below_conduction_band_eV": 3.11}, {"charges": "-1/-2", "above_valence_band_eV": 0.81, "below_conduction_band_eV": 3.08, "kind": "hole localised at the defect"}], "formation_energy_with_fermi_level_at_valence_band_top_eV": {"+2": 2.01, "0": 3.02, "-1": 3.8, "-2": 4.61}, "formation_energy_with_fermi_level_in_mid_gap_eV": 0.72, "growth_for_these_energies": {"favours_the_defect": "most", "chemical_potentials_from_elements_at_0_K_eV": {"Pd": -0.34}, "in_equilibrium_with": ["solid Dy₂O₃ from the Materials Project", "solid Ba₄Pd₃O₉ (structure by analogy)", "solid Ba₂PdO₃ from the Materials Project"]}, "opposite_growth": {"chemical_potentials_from_elements_at_0_K_eV": {"Pd": 0.0}, "in_equilibrium_with": ["elemental Pd"], "adds_to_formation_energy_eV": 0.34}, "unpaired_electrons": {"+2": 0, "0": 0, "-1": 1, "-2": 0}, "capture_of_a_carrier": {"charge_before": -1, "captures": "electron", "zero_phonon_line_eV": 3.08, "relaxation_energy_eV": 1.03, "mean_phonon_energy_meV": 59, "huang_rhys_factor": 17.5, "classical_barrier_to_nonradiative_capture_eV": 1.02, "emission_peak_if_radiative_eV": 2.05, "emission_width_at_300_K_eV": 0.64}}, "structure": {"cell": {"a": 6.512, "c": 5.855}, "sites": [["Ba", "2a", 0, 0, 0], ["Dy", "4h", 0.1731, 0.6731, 0.5], ["Pd", "2d", 0, 0.5, 0], ["O", "2b", 0, 0, 0.5], ["O", "8k", 0.3591, 0.8591, 0.259]], "relaxed_in": "r²SCAN", "starting_structure": "a measured one from the Crystallography Open Database"}, "ground_state": {"method": "r²SCAN", "program": "our DFT code", "energy_above_hull_meV_per_atom": 0, "magnetic_order_without_4f_moments": "none"}, "notes_on_the_results": {"notes": ["Charges from +2 to −2 were calculated, in a supercell of 72 atoms whose images lie 10.9 Å apart. There, at one mean-value k-point, away from Γ, VASP relaxed 21 defect structures with PBEsol, and then, with r²SCAN, the best at each charge that the defect held. A relaxation stops, often at its first step in the second functional, once it is predicted to gain under 4 meV more in the first or 8 meV in the second, and that gain is counted. One that runs out of steps may have up to 50 meV left. The size correction (after Kumagai and Oba) uses a static permittivity of 23.", "The level (+2/0) is where those two charges cross, but the charge +1 may be stable between them, since its electron might trap itself in so polar a crystal, and no distortion that would trap it was calculated. The charge of 0 may not be stable at all, since the state at a charge of +1 may lie lower. At the level (−1/−2) the hole is localised on a pair of O that were 2.66 Å apart. Its energy is taken from the orbital that it empties, in the distorted cell with that orbital filled, since r²SCAN would spread it out, and moves with the valence-band top from r²SCAN to HSE06.", "At a charge of −2, its 4 nearest O (at first 2.00 Å away) move about 0.1 Å outwards. At a charge of 0, its 4 nearest O (at first 2.00 Å away) move by up to 0.1 Å outwards and 0.3 Å inwards, and two O have formed a bond of 1.53 Å. At a charge of +2, its 4 nearest O (at first 2.00 Å away) move about 0.3 Å inwards, and 4 atoms have between them formed 2 O–O bonds of 1.53 Å. At a charge of −1 the defect has the localised hole. It is shared by two O, which close from 2.66 to 2.31 Å and hold 35% of its orbital each.", "At a charge of −1 the defect can capture an electron from the conduction-band bottom, which frees 3.08 eV. The atoms then move, by 2.4 amu^½ Å in mass-weighted distance, and give 1.03 eV to phonons, so the emission peaks at 2.05 eV. Of that relaxation, 0.30 eV is the correction for the cell's size, mostly for the ions' polarisation beyond it. The motion and its forces are only those within the cell. By the forces that set off that motion, the phonons' mean energy is 59 meV, and so the Huang–Rhys factor is 18. That makes the band 0.58 eV wide at half its height in the cold, and 0.64 eV at 300 K. The two states' parabolas cross 1.0 eV up, which is the classical barrier to capture without light. Any error in HSE06's gap passes into these energies. Stiff modes rule the phonons' mean energy, so the Huang–Rhys factor is a lower bound. The electron is taken from its band's edge, though by this method it first traps itself in this crystal, by 0.88 eV, which would lower the zero-phonon line by as much. In our tests in GaN, this method's emission peaks were 0.15 to 0.9 eV too low.", "These further numbers aren't settled. With a calculated band mass of 3.3 free-electron masses, a hydrogen-like model would bind the electron at a charge of +1 by roughly 0.34 eV, though it doesn't hold for so tight an orbit.", "By this method a hole also traps itself in the perfect crystal, by 0.41 eV, so no more than the rest of its depth binds it to the defect.", "O₂ is taken as no richer than at 1000 K and 1 bar, and all else is at 0 K. With the Fermi level less than 1.58 eV below the conduction-band bottom its energy is below zero, so it would form until it had pushed the Fermi level back.", "The level (+2/0) lies inside r²SCAN's own valence band, and would leave the gap if it moved with that edge to HSE06's. By this method, the last hole at a charge of +2 is bound hardly more deeply, if at all, than one that traps itself in the perfect crystal, which gains 0.41 eV with its self-interaction avoided. So it may belong or pass to the host, and that charge may not be stable. The charge −1 is stable by only 0.01 eV, which is within this method's error, so it may not be stable at all. In such a compound of Pd, HSE06's gap may be too wide as well as too narrow, and the levels' depths err with it. The edges' error also passes into the formation energies of charged states, and of those with a shallow or localised carrier."]}, "run_times": {"this_property": ["Our DFT code, r²SCAN single point (18 atoms, 36 k-points): 13 s on 4 vCPUs (Intel Xeon).", "Our DFT code, HSE06 single point with band energies (18 atoms, 36 k-points, bands at 6 k-points): 2.6 min on 16 vCPUs (Intel Xeon).", "Our DFT code, r²SCAN single point with band energies (18 atoms, 5×5×5 k-mesh, bands at 4 k-points): 21 s on 4 vCPUs (Intel Xeon).", "Our DFT code, r²SCAN DFPT Γ-point phonons, permittivity and Born charges with their ground state (18 atoms, 54 k-points, 96-point k-mesh for the field's response in a reduced basis): 4.4 min on 16 vCPUs (AMD EPYC).", "pydefect, finite-size charge corrections, 21 runs: 2 to 4 s each on 4 vCPUs, summing to 55 s.", "Its runs, timed or not, include those on the perfect crystal, and any on an element, but not those behind its hull of competing phases."]}}